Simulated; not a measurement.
{"formula": "Rb2Co2O3", "space_group": "Pnma", "property": "magnetic ordering temperature, exchange couplings and magnons", "method": {"name": "r²SCAN linear response, with a classical Monte Carlo", "program": "The DFT code and UppASD 6.0.2"}, "notes": ["These values belong to the calculated collinear order, which may well not be the real one, and another order would have others.", "The spins are turned slightly, with all the electrons free to relax, and the energy is mapped on E = −Σ J e·e over pairs of unit vectors, so a positive J favours parallel spins.", "The response leaves out the U with which the crystal was relaxed.", "The Curie–Weiss temperature is much rougher than an ordering temperature, and can have the wrong sign where couplings compete.", "A coupling's neighbours are the number of such pairs that an atom of its first site has, on average.", "With the same couplings, quantum spins S would have mean-field and Curie–Weiss temperatures (S + 1)/S times as large as these classical ones.", "An element's sites are numbered as they come in the structure.", "The remaining notes are on the crystal's structure and ground state.", "In our tests on oxides, the gap in r²SCAN with a U missed measured ones by 0.5 eV on average, and was about as often too wide as too narrow.", "r²SCAN+U can choose the wrong magnetic order, or give one to a crystal that really has none."], "caution": "Some of these results are doubtful; see the notes after them.", "values": {"curie_temperature_K": 219, "mean_field_temperature_K": 614, "curie_weiss_temperature_K": -596, "model_keeps_the_order": true, "magnon_bandwidth_meV": 119, "mean_spins_with_what_they_induce_μB": {"Co1": 2.77, "Co2": 2.77}, "chief_couplings": [{"pair": "Co1–Co2", "distance_Å": 2.91, "neighbours": 1, "spins": "opposed", "J_meV": -35.6}, {"pair": "Co1–Co2", "distance_Å": 3.5, "neighbours": 2, "spins": "opposed", "J_meV": -60.1}, {"pair": "Co1–Co2", "distance_Å": 5.37, "neighbours": 1, "spins": "opposed", "J_meV": -0.41}, {"pair": "Co2–Co2", "distance_Å": 5.01, "neighbours": 4, "spins": "parallel", "J_meV": -1.4}]}, "structure": {"cell": {"a": 11.846, "b": 6.072, "c": 7.937}, "sites": [["Rb", "4c", 0.0607, 0.25, 0.1232], ["Rb", "4c", 0.38, 0.25, 0.9985], ["Co", "4c", 0.1473, 0.25, 0.7251], ["Co", "4c", 0.2674, 0.25, 0.4053], ["O", "4c", 0.1236, 0.25, 0.4862], ["O", "8d", 0.1448, -0.0103, 0.8385]], "relaxed_in": "r²SCAN+U (U = 2.3 eV on Co)", "starting_structure": "a measured one from the Crystallography Open Database"}, "ground_state": {"method": "r²SCAN+U", "program": "dft", "energy_above_hull_meV_per_atom": 17, "magnetic_order": "ferrimagnetic", "kind_of_order_is_decided_in_this_method": null}, "notes_on_the_results": {"notes": ["In this calculation it is an insulator.", "All of one atom's couplings add up to: Co1 +161, Co2 +156 meV. In such a sum each counts as positive where it favours this order. The model fades them out between 7 and 14 Å, and each sum is of the faded ones, though the chief couplings are given whole. In the model, parallel spins lie 156 meV per spin above this order, with the structure held.", "In the model this order is stable against every small turn, so no spiral, canting or other order lies lower.", "In one direction its order has next to no stiffness, since its layers or chains are hardly coupled or since couplings cancel, and a lone layer or chain of such spins never quite orders. So the Monte Carlo's figure is only an estimate: the temperature at which the order spreads across the finite sample that was simulated, or across one of its layers. Whether and where the real crystal orders would depend on its anisotropy and on quantum fluctuations, which are left out.", "The magnons are from linear spin-wave theory without anisotropy, and long waves travel at 49 km/s in the fastest direction and 4.7 in the slowest.", "The response is on a k-mesh of 32 points, with a smearing of 0.05 eV.", "The remaining notes are on the crystal's structure and ground state.", "Whether the kind of order is decided isn't given, since it didn't pass our checks.", "Learned potentials relaxed some other structures of this formula and put them higher, and DFT didn't calculate them, so one may still be lower.", "Its opposed Co moments are equal, as in an antiferromagnet, and it counts as ferrimagnetic only because no symmetry relates their sites."]}, "run_times": {"this_property": ["r²SCAN single point (28 atoms, 36 k-points, spin-polarised, light settings): 35 s on 16 vCPUs (AMD EPYC).", "r²SCAN single point with exchange couplings (28 atoms, 32 k-points, spin-polarised): 3.1 min on 16 vCPUs (Intel Xeon).", "UppASD, classical Heisenberg Monte Carlo temperature scan with the model's ground state and spin waves (8 spins and 640 couplings per cell, supercells of some thousands of spins): 4.6 min on 2 vCPUs (AMD EPYC).", "Together these used 68 vCPU-minutes."]}}